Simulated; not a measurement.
{"formula": "GdIr2B2", "space_group": "Fddd", "property": "optical response and colour of a metal", "method": {"name": "r²SCAN", "program": "dft", "known_error": "In our tests on 21 metals, its reflectance near 633 nm missed the measured one by 4 percentage points in the median, but by 19 to 28 in copper, TiN and AuAl₂, and in an earlier test by 38 in VN."}, "notes": ["The spectrum is that of independent particles, without local fields or spin–orbit coupling. The free electrons' damping isn't calculated, but taken as 0.1 eV. The transitions between bands are smeared by 0.1 eV, and their lifetimes, which would smooth peaks and dips, are left out.", "A reflectance is a flat surface's at normal incidence, and the colour is that of its mirror reflection in daylight. They and ε are means over polarisations. The film is free-standing and has that mean ε, and the sunlight is AM1.5G. The sphere is far smaller than the wavelength, and a value for a range is a mean over photon energy. The dip is the lowest clear local minimum from 390 to 750 nm, and its place is only rough.", "These are the figures of the magnetic order that is given, and can change much with that order. The plasma energy and colour can be far off if the moments are false. r²SCAN misplaces the f levels of Gd, so the transitions from or to them are unreliable.", "The lowest plasmon is taken as the first energy at which ε₁ rises through zero with an ε₂ under 2, or under 5 if that zero is sharp. The strongest peak of energy loss can lie far higher. Over 8 eV ε₁ often grazes zero, so the plasmon can be many eV wide, and another zero could have counted. Its energy hasn't been tested against measurement.", "The remaining notes are on the crystal's structure and ground state.", "r²SCAN can choose the wrong magnetic order in a metal."], "structure": {"origin_choice": 2, "cell": {"a": 5.892, "b": 9.313, "c": 10.707}, "sites": [["Gd", "8a", 0.125, 0.125, 0.125], ["Ir", "16g", 0.125, 0.125, 0.4964], ["B", "16f", 0.125, 0.4449, 0.125]], "relaxed_in": "r²SCAN", "starting_structure": "a measured one from the Crystallography Open Database"}, "values": {"unscreened_plasma_energy_of_free_electrons_eV": 3.96, "least_unscreened_plasma_energy_over_polarisations_eV": 3.14, "polarisation_of_plasmon_and_onset": "along a", "lowest_plasmon_eV": 17.55, "interband_onset_eV": null, "reflectance_percent": {"450 nm": 41, "550 nm": 38, "633 nm": 38, "650 nm": 38}, "permittivity_at_633_nm": {"ε1": 7.0, "ε2": 11}, "dip_in_reflectance": {"wavelength_nm": 690, "reflectance_percent": 38}, "interband_ε2": {"0.5 eV": 38, "0.75 eV": 24, "1 eV": 16, "1.25 eV": 12, "1.5 eV": 10, "2 eV": 11, "3 eV": 13, "5 eV": 8.0}, "colour_CIELAB": {"L*": 69, "a*": 0, "b*": -3, "C*": 3}, "sunlight_absorbed_by_an_opaque_piece_percent": 52, "daylight_through_a_10_nm_film_percent": 35, "width_of_hyperbolic_range_eV": 0.0, "absorption_of_a_small_sphere_in_water_um2_per_um3": {"400 to 700 nm": 12, "700 to 1350 nm": 9.4}, "mean_interband_ε2_from_800_to_2500_nm": 18}, "ground_state": {"method": "r²SCAN", "program": "dft", "energy_above_hull_meV_per_atom": 0, "magnetic_order": "ferromagnetic"}, "notes_on_the_results": {"notes": ["The free electrons' plasma energy is 3.96 eV (5.0 along a, 3.5 along b and 3.1 along c). The plasmon is given for light polarised along a, where the crystal conducts best. That polarisation's ε₁ first rises through zero at 1.44 eV, but with an ε₂ of 7.7 that is too damped to count as a plasmon. The lowest zero that is sharp, or has little loss, is the plasmon at 17.55 eV.", "Up to 8 eV, the mean ε₂ of the transitions between bands has local peaks of 15 at 3.4 eV and 8.8 at 7.2 eV. For light polarised along a, the ε₂ of the transitions between bands is already over 1 at 0.3 eV, the lowest energy that is looked at, so no onset is given. A clear window, in which it stays under 1 just above the plasmon, is looked for only where the plasmon lies under 5 eV.", "At 633 nm, by axis, ε is 3.8 + 10i along a, 7.8 + 7.8i along b and 9.6 + 16i along c. Depending on the polarisation, it reflects 37% along a, 33% along b and 45% along c, a contrast of 12 points.", "Between 0.5 and 5 eV, a small sphere of it in water absorbs with its most prominent peak at 1.36 eV, where its cross-section for each volume is 14 μm² per μm³ and ε is −2.6 + 7.3i for the polarisation that absorbs most. By 5 eV that cross-section has risen further, to 51. The sphere's plasmon needs ε₁ near −3.5 and a small ε₂.", "From 0.80 eV to 1.43 eV, ε₁ is negative for one polarisation and positive for another, and that is the widest of several such stretches. But to count as hyperbolic it has to be larger in size than ε₂ in both, and no such range is 0.05 eV wide. Within that stretch it comes nearest at 1.37 eV, where ε is −2.2 + 7.3i along a, −1.3 + 8.9i along b and 5.5 + 18i along c."]}, "run_times": {"this_property": ["r²SCAN single point with independent-particle optics (10 atoms, 672 k-points, 90 empty bands, spin-polarised): 43 min on 16 vCPUs (AMD EPYC)."]}}